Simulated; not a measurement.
{"material": "monolayer WS₂ on Ta(110)", "family": "contacts to monolayer semiconductors", "design": {"channel": "WS2", "contact": "Ta", "face": null}, "system": "monolayer WS₂ on Ta(110)", "channel": "WS₂", "contact": "Ta", "contact_structure": "bcc", "contact_face": "(110)", "method": "One unstrained sheet on a slab of the contact, relaxed in r²SCAN+rVV10 by our DFT code, with 0.1 eV of Gaussian smearing, from a structure that the learned potential PET-MAD had chosen and relaxed. The free sheet's HSE06 band edges, with spin–orbit shifts from r²SCAN in VASP, are placed by the electrostatic potential at the sheet's innermost atoms. The values are the cells' weighted mean.", "check_against_measurements": {"summary": "Against published spectra of 18 monolayers on clean conductors (such as those of Bruix et al.), hole barriers were 0.20 eV off (root mean square, and 0.64 at worst), and the change from one channel to another 0.13 eV off, while three monolayer transistors' electron barriers (Xing et al. and Liu et al.) were 0.16 to 0.63 eV under the calculated ones. The change from one contact to another is much less sure: in those spectra it was 0.23 eV off, no better than predicting no change (0.20), and in devices, mostly of thicker flakes that were calculated as one sheet, it was 0.34 eV off against 0.42, a gain that rests on one laboratory's series, with only 5 of 14 large calculated changes measured at half their size or more. One more measured contact gave no result, as its relaxation didn't settle. A later comparison, with one spectrum each of MoSSe, WSSe, PtTe₂, phosphorene, arsenene and PbI₂ (such as that of Sakano et al.), was worse: their hole barriers were 0.38 eV off (0.73 for phosphorene), and a change of channel 0.41 eV, against 0.73 for predicting none. Beyond those, only the dichalcogenides of Mo and W, PtSe₂, InSe and GaSe were compared. The other properties, the metallic compounds and most of the other contacts weren't.", "properties": {"electron barrier": {"bar": "missed, with an error of 0.23 eV in a change of contact in spectra, against 0.20 for predicting no change, though it met the bar in devices and, over all the spectra, for a change of channel", "least_change_taken_as_resolved": "0.45 eV"}, "hole barrier": {"bar": "missed, with an error of 0.23 eV in a change of contact in spectra, against 0.20 for predicting no change, though it met the bar in devices and, over all the spectra, for a change of channel", "least_change_taken_as_resolved": "0.45 eV"}}, "failed": {"a barrier's change between two contacts, against spectra": "an error in a change of 0.23 eV, against a bar of 0.40 and 0.20 for predicting no change, though it beat that against devices"}}, "limits": "This is an ideal, clean and static contact to an undoped sheet, unlike a metal that is evaporated straight onto one. The free sheet's edges are moved rigidly, which leaves out the contact's screening of the gap and the mixing of their states. Barriers read from transistors can be far lower. Only pure Fe, Co and Ni have spin, and no charge density wave is looked for, though a contact's free top layer can relax into one. The sheet can shift one thin slab's work function by up to about 0.3 eV.", "caution": "Some of these results are doubtful; see the notes after them.", "definitions": "The electron barrier is the sheet's conduction edge less the Fermi level, and the hole barrier the Fermi level less its valence edge. The spacing is between the two facing planes of atoms. The work of separation parts the two without letting either relax.", "free_sheet": {"structure": "2H", "lattice_A": [3.17, 3.17], "ionisation_energy_eV": 5.89, "electron_affinity_eV": 3.823}, "values": {"electron_barrier_eV": 0.828, "hole_barrier_eV": 1.239, "work_function_of_slab_underside_eV": 4.923, "vacuum_level_change_on_adding_sheet_eV": -0.289, "rigid_work_of_separation_J_per_m2": 1.647, "spacing_between_outer_planes_A": 2.408}, "cells": [{"contact_thickness": "4 planes", "contact_strains": [0.0233, -0.0162], "area_A2": 69.6, "weight": 0.5, "values": {"electron_barrier_eV": 0.827, "hole_barrier_eV": 1.24, "work_function_of_slab_underside_eV": 4.918, "vacuum_level_change_on_adding_sheet_eV": -0.284, "rigid_work_of_separation_J_per_m2": 1.621, "spacing_between_outer_planes_A": 2.413}, "largest_force_eV_per_A": 0.017, "structure_from_learned_potential": {"cell_A": [[0.0, 5.49, 0.0], [-12.678, 0.0, 0.0], [0.0, 0.0, 26.505]], "symbols": ["W", "S", "S", "W", "S", "S", "W", "S", "S", "W", "S", "S", "W", "S", "S", "W", "S", "S", "W", "S", "S", "W", "S", "S", "Ta", "Ta", "Ta", "Ta", "Ta", "Ta", "Ta", "Ta", "Ta", "Ta", "Ta", "Ta", "Ta", "Ta", "Ta", "Ta", "Ta", "Ta", "Ta", "Ta", "Ta", "Ta", "Ta", "Ta", "Ta", "Ta", "Ta", "Ta", "Ta", "Ta", "Ta", "Ta", "Ta", "Ta", "Ta", "Ta"], "positions_A": [[-12.636, 3.673, 17.958], [-12.617, 5.51, 19.504], [-12.645, 5.494, 16.37], [-14.219, 6.402, 17.953], [-14.234, 8.241, 19.502], [-14.196, 8.222, 16.363], [-9.462, 3.684, 17.859], [-9.42, 5.511, 19.414], [-9.504, 5.523, 16.268], [-11.051, 6.429, 17.922], [-11.006, 8.264, 19.468], [-11.088, 8.258, 16.337], [-6.288, 3.656, 17.803], [-6.301, 5.482, 19.358], [-6.245, 5.517, 16.185], [-7.878, 6.414, 17.81], [-7.854, 8.239, 19.367], [-7.877, 8.263, 16.197], [-3.122, 3.651, 17.909], [-3.161, 5.486, 19.462], [-3.072, 5.477, 16.31], [-4.699, 6.4, 17.849], [-4.743, 8.226, 19.403], [-4.644, 8.244, 16.232], [-2.824, 4.957, 13.845], [-1.407, 2.488, 13.858], [0.005, -0.004, 13.86], [-5.632, 4.283, 13.904], [-4.232, 1.894, 13.854], [-8.43, 3.589, 13.842], [-7.032, 1.185, 13.899], [-11.262, 2.995, 13.846], [-9.843, 0.528, 13.83], [-2.113, 0.915, 11.582], [-0.704, 3.965, 11.582], [-11.974, 1.525, 11.582], [-4.93, 0.305, 11.582], [-3.522, 3.355, 11.582], [-7.748, 5.185, 11.582], [-6.339, 2.745, 11.582], [-10.565, 4.575, 11.582], [-9.156, 2.135, 11.582], [-1.409, 2.44, 9.199], [0.0, 0.0, 9.199], [-11.27, 3.05, 9.199], [-4.226, 1.83, 9.199], [-2.817, 4.88, 9.199], [-7.043, 1.22, 9.199], [-5.635, 4.27, 9.199], [-9.861, 0.61, 9.199], [-8.452, 3.66, 9.199], [-0.704, 3.965, 7.0], [-11.974, 1.525, 7.0], [-10.565, 4.575, 7.0], [-3.522, 3.355, 7.0], [-2.113, 0.915, 7.0], [-6.339, 2.745, 7.0], [-4.93, 0.305, 7.0], [-9.156, 2.135, 7.0], [-7.748, 5.185, 7.0]]}, "structure_after_dft": {"cell_A": [[0.0, 5.49, 0.0], [-12.678, 0.0, 0.0], [0.0, 0.0, 26.505]], "symbols": ["W", "S", "S", "W", "S", "S", "W", "S", "S", "W", "S", "S", "W", "S", "S", "W", "S", "S", "W", "S", "S", "W", "S", "S", "Ta", "Ta", "Ta", "Ta", "Ta", "Ta", "Ta", "Ta", "Ta", "Ta", "Ta", "Ta", "Ta", "Ta", "Ta", "Ta", "Ta", "Ta", "Ta", "Ta", "Ta", "Ta", "Ta", "Ta", "Ta", "Ta", "Ta", "Ta", "Ta", "Ta", "Ta", "Ta", "Ta", "Ta", "Ta", "Ta"], "positions_A": [[-12.605, 3.688, 17.929], [-12.581, 5.524, 19.484], [-12.62, 5.51, 16.336], [-14.187, 6.423, 17.932], [-14.195, 8.26, 19.487], [-14.177, 8.243, 16.33], [-9.43, 3.698, 17.835], [-9.382, 5.53, 19.391], [-9.457, 5.54, 16.235], [-11.02, 6.442, 17.892], [-10.972, 8.276, 19.448], [-11.048, 8.27, 16.3], [-6.252, 3.693, 17.787], [-6.273, 5.514, 19.352], [-6.203, 5.563, 16.148], [-7.84, 6.44, 17.786], [-7.818, 8.264, 19.349], [-7.833, 8.305, 16.167], [-3.085, 3.676, 17.9], [-3.126, 5.512, 19.454], [-3.054, 5.498, 16.287], [-4.665, 6.428, 17.844], [-4.716, 8.26, 19.395], [-4.615, 8.27, 16.21], [-2.798, 4.936, 13.828], [-1.389, 2.482, 13.809], [0.011, 0.009, 13.799], [-5.627, 4.25, 13.889], [-4.204, 1.863, 13.856], [-8.461, 3.599, 13.854], [-7.044, 1.164, 13.884], [-11.271, 3.031, 13.804], [-9.871, 0.569, 13.827], [-2.113, 0.915, 11.58], [-0.704, 3.965, 11.58], [-11.974, 1.525, 11.58], [-4.93, 0.305, 11.58], [-3.522, 3.355, 11.58], [-7.748, 5.185, 11.58], [-6.339, 2.745, 11.58], [-10.565, 4.575, 11.58], [-9.156, 2.135, 11.58], [-1.409, 2.44, 9.258], [0.0, 0.0, 9.258], [-11.27, 3.05, 9.258], [-4.226, 1.83, 9.258], [-2.817, 4.88, 9.258], [-7.043, 1.22, 9.258], [-5.635, 4.27, 9.258], [-9.861, 0.61, 9.258], [-8.452, 3.66, 9.258], [-0.704, 3.965, 7.054], [-11.974, 1.525, 7.054], [-10.565, 4.575, 7.054], [-3.522, 3.355, 7.054], [-2.113, 0.915, 7.054], [-6.339, 2.745, 7.054], [-4.93, 0.305, 7.054], [-9.156, 2.135, 7.054], [-7.748, 5.185, 7.054]]}}, {"contact_thickness": "5 planes", "contact_strains": [0.0233, -0.0162], "area_A2": 69.6, "weight": 0.5, "values": {"electron_barrier_eV": 0.829, "hole_barrier_eV": 1.238, "work_function_of_slab_underside_eV": 4.928, "vacuum_level_change_on_adding_sheet_eV": -0.295, "rigid_work_of_separation_J_per_m2": 1.672, "spacing_between_outer_planes_A": 2.403}, "largest_force_eV_per_A": 0.015, "structure_from_learned_potential": {"cell_A": [[0.0, 5.49, 0.0], [-12.678, 0.0, 0.0], [0.0, 0.0, 28.833]], "symbols": ["W", "S", "S", "W", "S", "S", "W", "S", "S", "W", "S", "S", "W", "S", "S", "W", "S", "S", "W", "S", "S", "W", "S", "S", "Ta", "Ta", "Ta", "Ta", "Ta", "Ta", "Ta", "Ta", "Ta", "Ta", "Ta", "Ta", "Ta", "Ta", "Ta", "Ta", "Ta", "Ta", "Ta", "Ta", "Ta", "Ta", "Ta", "Ta", "Ta", "Ta", "Ta", "Ta", "Ta", "Ta", "Ta", "Ta", "Ta", "Ta", "Ta", "Ta", "Ta", "Ta", "Ta", "Ta", "Ta", "Ta", "Ta", "Ta", "Ta"], "positions_A": [[-9.84, 4.313, 20.286], [-9.825, 6.151, 21.833], [-9.845, 6.134, 18.698], [-11.423, 7.042, 20.276], [-11.441, 8.882, 21.825], [-11.396, 8.863, 18.686], [-6.666, 4.326, 20.193], [-6.623, 6.154, 21.748], [-6.709, 6.164, 18.605], [-8.255, 7.071, 20.254], [-8.212, 8.906, 21.8], [-8.289, 8.898, 18.67], [-3.492, 4.298, 20.129], [-3.501, 6.124, 21.685], [-3.453, 6.159, 18.512], [-5.082, 7.058, 20.142], [-5.054, 8.883, 21.699], [-5.087, 8.906, 18.531], [-0.325, 4.294, 20.229], [-0.366, 6.128, 21.782], [-0.275, 6.122, 18.628], [-1.902, 7.042, 20.17], [-1.945, 8.868, 21.723], [-1.849, 8.889, 18.552], [-2.815, 4.886, 16.233], [-1.415, 2.498, 16.184], [-0.009, 0.077, 16.169], [-5.613, 4.198, 16.164], [-4.214, 1.79, 16.221], [-8.446, 3.609, 16.174], [-7.027, 1.14, 16.157], [-11.27, 3.102, 16.183], [-9.857, 0.611, 16.186], [-2.113, 0.915, 13.913], [-0.704, 3.965, 13.913], [-11.974, 1.525, 13.913], [-4.93, 0.305, 13.913], [-3.522, 3.355, 13.913], [-7.748, 5.185, 13.913], [-6.339, 2.745, 13.913], [-10.565, 4.575, 13.913], [-9.156, 2.135, 13.913], [-1.409, 2.44, 11.57], [0.0, 0.0, 11.57], [-11.27, 3.05, 11.57], [-4.226, 1.83, 11.57], [-2.817, 4.88, 11.57], [-7.043, 1.22, 11.57], [-5.635, 4.27, 11.57], [-9.861, 0.61, 11.57], [-8.452, 3.66, 11.57], [-0.704, 3.965, 9.191], [-11.974, 1.525, 9.191], [-10.565, 4.575, 9.191], [-3.522, 3.355, 9.191], [-2.113, 0.915, 9.191], [-6.339, 2.745, 9.191], [-4.93, 0.305, 9.191], [-9.156, 2.135, 9.191], [-7.748, 5.185, 9.191], [0.0, 0.0, 7.0], [-11.27, 3.05, 7.0], [-9.861, 0.61, 7.0], [-2.817, 4.88, 7.0], [-1.409, 2.44, 7.0], [-5.635, 4.27, 7.0], [-4.226, 1.83, 7.0], [-8.452, 3.66, 7.0], [-7.043, 1.22, 7.0]]}, "structure_after_dft": {"cell_A": [[0.0, 5.49, 0.0], [-12.678, 0.0, 0.0], [0.0, 0.0, 28.833]], "symbols": ["W", "S", "S", "W", "S", "S", "W", "S", "S", "W", "S", "S", "W", "S", "S", "W", "S", "S", "W", "S", "S", "W", "S", "S", "Ta", "Ta", "Ta", "Ta", "Ta", "Ta", "Ta", "Ta", "Ta", "Ta", "Ta", "Ta", "Ta", "Ta", "Ta", "Ta", "Ta", "Ta", "Ta", "Ta", "Ta", "Ta", "Ta", "Ta", "Ta", "Ta", "Ta", "Ta", "Ta", "Ta", "Ta", "Ta", "Ta", "Ta", "Ta", "Ta", "Ta", "Ta", "Ta", "Ta", "Ta", "Ta", "Ta", "Ta", "Ta"], "positions_A": [[-9.812, 4.329, 20.259], [-9.79, 6.165, 21.814], [-9.822, 6.153, 18.661], [-11.392, 7.064, 20.256], [-11.405, 8.9, 21.812], [-11.377, 8.886, 18.651], [-6.641, 4.342, 20.168], [-6.588, 6.174, 21.723], [-6.671, 6.18, 18.567], [-8.229, 7.085, 20.226], [-8.181, 8.919, 21.781], [-8.256, 8.911, 18.63], [-3.459, 4.334, 20.104], [-3.477, 6.153, 21.67], [-3.413, 6.204, 18.468], [-5.049, 7.08, 20.111], [-5.021, 8.906, 21.673], [-5.05, 8.943, 18.494], [-0.288, 4.316, 20.22], [-0.335, 6.152, 21.773], [-0.252, 6.141, 18.603], [-1.87, 7.068, 20.16], [-1.923, 8.899, 21.71], [-1.815, 8.914, 18.523], [-2.817, 4.86, 16.232], [-1.395, 2.468, 16.193], [0.014, 0.054, 16.163], [-5.647, 4.216, 16.182], [-4.235, 1.775, 16.222], [-8.455, 3.639, 16.132], [-7.055, 1.183, 16.154], [-11.255, 3.097, 16.14], [-9.852, 0.62, 16.129], [-2.113, 0.915, 13.889], [-0.704, 3.965, 13.889], [-11.974, 1.525, 13.889], [-4.93, 0.305, 13.889], [-3.522, 3.355, 13.889], [-7.748, 5.185, 13.889], [-6.339, 2.745, 13.889], [-10.565, 4.575, 13.889], [-9.156, 2.135, 13.889], [-1.409, 2.44, 11.584], [0.0, 0.0, 11.584], [-11.27, 3.05, 11.584], [-4.226, 1.83, 11.584], [-2.817, 4.88, 11.584], [-7.043, 1.22, 11.584], [-5.635, 4.27, 11.584], [-9.861, 0.61, 11.584], [-8.452, 3.66, 11.584], [-0.704, 3.965, 9.265], [-11.974, 1.525, 9.265], [-10.565, 4.575, 9.265], [-3.522, 3.355, 9.265], [-2.113, 0.915, 9.265], [-6.339, 2.745, 9.265], [-4.93, 0.305, 9.265], [-9.156, 2.135, 9.265], [-7.748, 5.185, 9.265], [0.0, 0.0, 7.049], [-11.27, 3.05, 7.049], [-9.861, 0.61, 7.049], [-2.817, 4.88, 7.049], [-1.409, 2.44, 7.049], [-5.635, 4.27, 7.049], [-4.226, 1.83, 7.049], [-8.452, 3.66, 7.049], [-7.043, 1.22, 7.049]]}}], "notes_on_the_results": {"notes": ["the sheet is chemically bound, by over 1 J/m², so mixed states may lie in its gap, and the barriers only say where the free sheet's edges would lie"]}, "run_times": ["starting structure from the learned potential PET-MAD, 2 runs (60 to 69 atoms): 38 to 44 s each on 16 vCPUs (AMD EPYC).", "r²SCAN+rVV10 relaxation in our DFT code, 2 runs (60 to 69 atoms): 199 to 332 s each on 16 vCPUs (AMD EPYC).", "r²SCAN+rVV10 single point in our DFT code (60 atoms): 94 s on 16 vCPUs (AMD EPYC).", "r²SCAN+rVV10 single points on the whole and its two parts in our DFT code, 2 runs (60 to 69 atoms): 159 to 212 s each on 16 vCPUs (AMD EPYC).", "r²SCAN+rVV10 single point in our DFT code (69 atoms): 72 s on 60 vCPUs (AMD EPYC)."]}